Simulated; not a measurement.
{"formula": "Hf2N2S", "space_group": "P-3m1", "property": "point defect", "of": {"defect": "P on S's site"}, "method": {"name": "r²SCAN supercell at one k-point, searched from several starting structures in PBEsol, corrected for its size, and set against HSE06's band edges", "program": "VASP 6.6.1, with our DFT code for the band edges and the permittivity, and pydefect 0.10.1 for the correction", "known_error": "Twenty-four acceptors' levels were 0.26 eV from measured ones on average, and mostly too deep; formation energies were 0.5 eV off for Schottky and Frenkel pairs, nearly all in halides, and a like calculation of neutral oxygen vacancies was 0.8 eV off."}, "notes": ["Charges from +1 to −1 were calculated, in a supercell of 60 atoms whose images lie 9.6 Å apart. There, at one mean-value k-point, away from Γ, VASP relaxed nine defect structures with PBEsol, and then, with r²SCAN, the best at each charge that the defect held. A relaxation stops, often at its first step in the second functional, once it is predicted to gain under 4 meV more in the first or 8 meV in the second, and that gain is counted. One that runs out of steps may have up to 50 meV left. The size correction (after Kumagai and Oba) uses a static permittivity of 21 to 25 by axis.", "Only the nearest neighbours are listed, so longer bonds may be left out.", "The remaining notes are on the crystal's structure and ground state.", "A real form can lie above another if it is made at high pressure or temperature. DFT can also misrank two forms, as r²SCAN puts rutile above anatase, and hcp Co above bcc.", "The gap in r²SCAN is typically 20 to 30% too narrow, by our tests."], "caution": "Some of these results are doubtful; see the notes after them.", "values": {"host_band_gap_eV": 1.76, "stable_charges": [0, -1], "transition_levels": [{"charges": "0/-1", "above_valence_band_eV": 0.01, "below_conduction_band_eV": 1.75, "kind": "shallow acceptor"}], "formation_energy_with_fermi_level_at_valence_band_top_eV": {"0": 1.28, "-1": 1.29}, "formation_energy_with_fermi_level_in_mid_gap_eV": 0.41, "growth_for_these_energies": {"favours_the_defect": "most", "chemical_potentials_from_elements_at_0_K_eV": {"P": -0.02, "S": -1.85}, "in_equilibrium_with": ["solid Hf₃N₄ from the Materials Project", "solid HfP₂ from the Materials Project"]}}, "structure": {"cell": {"a": 3.579, "c": 6.418}, "sites": [["Hf", "2d", "1/3", "2/3", 0.2966], ["N", "2d", "1/3", "2/3", 0.6342], ["S", "1a", 0, 0, 0]], "relaxed_in": "r²SCAN", "starting_structure": "a calculated one from the Materials Project"}, "ground_state": {"method": "r²SCAN", "program": "our DFT code", "energy_above_hull_meV_per_atom": 15, "magnetic_order": "none"}, "notes_on_the_results": {"notes": ["Aligned by the mean electrostatic potential, HSE06's valence-band top lies 0.36 eV below r²SCAN's, and its conduction-band bottom 0.21 eV above r²SCAN's, whose gap is 1.20 eV with the supercell's settings. These values leave out spin–orbit coupling, which hardly changes the ground state's gap. Unless it is said below, a deep level stays put while those edges move, so its depth changes by that edge's shift.", "The level (0/−1) is shallow: no deeper state of its hole was found by a search that began in PBEsol, and a hydrogen-like model with a calculated band mass of 0.43 free-electron masses binds it by roughly 0.011 eV.", "At a charge of −1, it has 6 Hf at 2.77 Å and 6 N at 3.16 Å, where S had 6 Hf at 2.81 Å and 6 N at 3.13 Å.", "With the Fermi level at the valence-band top, the formation energy is 2.57 eV at a charge of +1. By these runs that charge is never stable, and in a larger cell the defect may not keep it.", "N₂ is taken as no richer than at 1000 K and 1 bar, and all else is at 0 K. With the Fermi level less than 0.47 eV below the conduction-band bottom its energy is below zero, so it would form until it had pushed the Fermi level back.", "The remaining notes are on the crystal's structure and ground state.", "The crystal lies 15 meV per atom above another structure of this formula, one built by analogy with a form of Zr₂N₂S, in space group P6_3/mmc."]}, "run_times": {"this_property": ["Our DFT code, r²SCAN single point (5 atoms, 196 k-points): 5 s on 4 vCPUs (AMD EPYC).", "Our DFT code, HSE06 single point (5 atoms, 243 k-points): 13 s on 16 vCPUs (AMD EPYC).", "Our DFT code, r²SCAN single point with band energies (5 atoms, 320 k-points, bands at 4 k-points): 5 s on 4 vCPUs (AMD EPYC).", "Our DFT code, r²SCAN DFPT Γ-point phonons, permittivity and Born charges with their ground state (5 atoms, 243 k-points, further k-points of its own for the field's response): 32 s on 4 vCPUs (AMD EPYC).", "pydefect, finite-size charge corrections, 8 runs: 2 to 3 s each on 4 vCPUs (AMD EPYC), summing to 21 s.", "Its runs, timed or not, include those on the perfect crystal, and any on an element, but not those behind its hull of competing phases."]}}